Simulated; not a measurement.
{"formula": "BiVO4", "space_group": "I4_1/a", "property": "relaxed structure and ground state", "method": {"name": "r²SCAN+D4", "program": "dft", "in_general": "The crystal is relaxed with density functional theory in a plane-wave PAW code, using r²SCAN+D4, with spin. That is r²SCAN, a meta-GGA functional, with the D4 correction for dispersion forces. DFT starts from a learned potential's guess (PET-MAD or PET-OMat) where that lies near the starting structure, and from the starting structure too where the guess goes far. A few collinear magnetic orders are tried wherever a moment survives, and the relaxation keeps the starting symmetry unless such an order lowers it. All this is at 0 K, for perfectly ordered crystals, without zero-point energy, spin–orbit coupling or a Hubbard U. D4 adds an attraction between pairs of atoms, whose strength goes by their elements, their numbers of neighbours and their estimated charges, and a term for triples. For many elements the pairs' strength can change abruptly with the number of neighbours, which put steps of up to 40 meV per atom in the energies of their measured crystals as we scaled the cells. Such steps turned up with Be, Na, Mg, K, Ca, Cr, Mn, Fe, Co, Ni, Rb, Sr, Tc, Ru, Pd, In, Sn, Cs, Ba, Eu, Re, Os, Tl and Pb, though seldom with some of them. Smaller ones, of up to about 7 meV per atom, also turned up with some of the other elements, most often Mo and W.", "caveats": ["Spin–orbit coupling, which is left out, may narrow this gap. In our tests on 266 insulators with bismuth, pooled over methods from PBE and r²SCAN to hybrids and G₀W₀, it took 0.45 eV off the gap in the median, and up to 1.7."]}, "structure": {"origin_choice": 2, "cell": {"a": 5.111, "c": 11.576}, "sites": [["Bi", "4a", 0, 0.25, 0.125], ["V", "4b", 0, 0.25, 0.625], ["O", "16f", 0.1396, -0.0011, 0.296]], "relaxed_in": "r²SCAN+D4", "starting_structure": "a calculated one from the Materials Project", "before_relaxation": {"space_group": "I4_1/a", "origin_choice": 2, "cell": {"a": 5.122, "c": 11.592}, "sites": [["Bi", "4a", 0, 0.25, 0.125], ["V", "4b", 0, 0.25, 0.625], ["O", "16f", 0.141, 0, 0.2959]]}}, "values": {"volume_Å3_per_atom": 12.6, "density_g_per_cm3": 7.12, "formation_energy_eV_per_atom": -2.168, "band_gap_eV": 2.4, "least_direct_gap_eV": 2.47, "magnetic_order": "none"}, "measured": ["Measured at 295 K, in space group C2/c: a = 7.247 Å, b = 11.697 Å, c = 5.090 Å and β = 134.22° (Sleight et al., Materials Research Bulletin, 1979; COD 9013437). The relaxed volume is 2.2% smaller. The relaxed crystal is more symmetric than the measured one: its cell's shape differs by strains of up to 1.2%, and its atoms are displaced by up to 0.10 Å."], "notes_on_the_results": {"notes": ["Relaxed BiVO₄: space group I4_1/a, 12 atoms in the primitive cell, 12.60 Å³ per atom, 7.12 g/cm³", "Neighbours: Bi has 8 O (4 at 2.42 and 4 at 2.46 Å) [BiO₈ triangular dodecahedron]. V has 4 O at 1.72 Å [VO₄ tetrahedron, angles 106 to 116°]. O has 1 V at 1.72 Å and 2 Bi at 2.42 and 2.46 Å. The shortest Bi–V distance is 3.61 Å, Bi–Bi 3.86 Å and V–V 3.86 Å.", "Formation energy: −2.168 eV per atom, from rhombohedral Bi (space group R-3m), bcc V (space group Im-3m) and O₂ molecules.", "Magnetism: no moments survive from a start with parallel spins.", "Band gap (r²SCAN+D4): 2.40 eV, indirect, from a point near k = (0.33, 0.35, 0) to a point near k = (0.09, 0.5, 0). The least direct gap is 2.47 eV, at a point near k = (0.11, 0.46, 0). Spin–orbit coupling, which is left out, may narrow this gap. In our tests on 266 insulators with bismuth, pooled over methods from PBE and r²SCAN to hybrids and G₀W₀, it took 0.45 eV off the gap in the median, and up to 1.7. Here k is in the reciprocal axes of the conventional cell."]}, "run_times": {"this_calculation": ["The learned potential PET-OMat, first guess at the structure, which DFT may not use (12 atoms): 10 s on 4 vCPUs (AMD EPYC).", "r²SCAN+D4 single point, 2 runs (12 atoms): 12 s (75 k-points, spin-polarised) and 13 s (256 k-points) on 4 vCPUs (AMD EPYC).", "r²SCAN+D4 relaxation (12 atoms, 75 k-points, 5 steps): 18 s on 4 vCPUs (Intel Xeon).", "r²SCAN+D4 single point with band energies, 3 runs (12 atoms, 75 k-points): from 9 s (bands at 60 k-points) to 18 s (bands at 82 k-points) on 4 vCPUs (AMD EPYC), summing to 39 s.", "Together these used 6.1 vCPU-minutes."]}}